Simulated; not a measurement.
{"formula": "Cs2TlPbBr6", "space_group": "P2_1/c", "property": "relaxed structure and formation energy", "method": {"name": "r²SCAN+rVV10", "program": "dft"}, "notes": ["A learned potential took the relaxation's first steps, and DFT finished it. No distortion of lower symmetry was looked for, except any that an order of spins or orbitals brings, so the crystal may be unstable against one.", "The values with spin–orbit coupling rest on a further run, with no atom moved. All the others leave it out. In our tests on four compounds of Pb, formation energies lay 0.12 eV per atom below measured enthalpies on average without the coupling, and 0.03 below with it.", "The hull is built from a list of measured and predicted phases of these elements, in the same method. Most of those were relaxed by a learned potential and then loosely by DFT, which in a few left the potential's cell as it was.", "Without spin–orbit coupling, which lowers free atoms of Tl, Pb, Bi and Po, the cohesive energy is too high.", "The states at the Fermi level are averaged over about 0.1 eV.", "A label such as Br1 counts that element's sites, in the structure's order.", "The formation energy is relative to bcc Cs, hcp Tl, fcc Pb and solid Br₂.", "Our list of phases has no other structure of this formula, so none was compared."], "caution": "Some of these results are doubtful; see the notes after them.", "structure": {"cell": {"a": 7.983, "b": 8.291, "c": 14.079, "beta": 124.4}, "sites": [["Cs", "4e", 0.2325, 0.0565, 0.7501], ["Tl", "2a", 0, 0, 0], ["Pb", "2d", 0.5, 0, 0.5], ["Br", "4e", 0.1723, 0.2028, 0.4709], ["Br", "4e", 0.2712, 0.7048, 0.472], ["Br", "4e", 0.3031, 0.0008, 0.2503]], "relaxed_in": "r²SCAN+rVV10", "before_relaxation": {"source": "a calculated one from the Alexandria database", "space_group": "P2_1/c", "cell": {"a": 8.239, "b": 8.47, "c": 14.393, "beta": 124.89}, "sites": [["Cs", "4e", 0.2364, 0.051, 0.75], ["Tl", "2a", 0, 0, 0], ["Pb", "2d", 0.5, 0, 0.5], ["Br", "4e", 0.1781, 0.2075, 0.4676], ["Br", "4e", 0.2623, 0.7127, 0.4684], ["Br", "4e", 0.3112, 0.0084, 0.2516]]}}, "values": {"formation_energy_eV_per_atom": -1.356, "energy_above_hull_meV_per_atom": 41, "cohesive_energy_eV_per_atom": 2.95, "band_gap_eV": 0.0, "states_at_fermi_level_per_eV_per_atom": 0.28, "unenhanced_sommerfeld_coefficient_mJ_per_K2_per_mol_of_atoms": 0.67, "density_g_per_cm3": 5.0, "volume_Å3_per_atom": 38.44, "magnetic_order": "none", "formation_energy_with_spin_orbit_eV_per_atom": -1.317, "band_gap_with_spin_orbit_eV": 0.0, "states_at_fermi_level_with_spin_orbit_per_eV_per_atom": 0.28, "dimensions_of_bonding": 3, "is_polar": false, "nearest_neighbours_Å": {"Pb–Br": 2.93, "Tl–Br": 2.94, "Cs–Br": 3.66}, "neighbours": {"Cs": "9 Br at 3.66 to 4.30 Å [1 more Br at 4.65 Å]", "Tl": "6 Br (2 at 2.94, 2 at 2.95 and 2 at 2.96 Å) [TlBr₆ octahedron]", "Pb": "6 Br (2 at 2.93 and 4 at 2.94 Å) [PbBr₆ octahedron]", "Br1": "1 Pb at 2.94 Å, 1 Tl at 2.96 Å (Pb–Br–Tl 155°) and 3 Cs (1 at 3.66, 1 at 3.88 and 1 at 3.95 Å)", "Br2": "1 Pb at 2.94 Å, 1 Tl at 2.95 Å (Pb–Br–Tl 155°) and 3 Cs (1 at 3.67, 1 at 3.87 and 1 at 3.96 Å)", "Br3": "1 Pb at 2.93 Å, 1 Tl at 2.94 Å (Pb–Br–Tl 163°) and 3 Cs (1 at 3.71, 1 at 3.74 and 1 at 4.30 Å)"}, "lowest_mixture_of_other_formulas": [{"formula": "CsPbBr3", "space_group": "Pnma", "share_of_atoms": 0.486, "formation_energy_eV_per_atom": -1.491, "structure_is_from": "the Materials Project"}, {"formula": "Cs11Tl6Br29", "space_group": "C2", "share_of_atoms": 0.383, "formation_energy_eV_per_atom": -1.36, "structure_is_by_analogy": true}, {"formula": "TlBr", "space_group": "Pm-3m", "share_of_atoms": 0.1, "formation_energy_eV_per_atom": -0.954, "structure_is_from": "the Materials Project"}, {"formula": "Cs4PbBr6", "space_group": "R-3c", "share_of_atoms": 0.031, "formation_energy_eV_per_atom": -1.802, "structure_is_from": "the Materials Project"}], "energy_above_that_mixture_meV_per_atom": 41}, "notes_on_the_results": {"notes": ["Through its 6 Br, Tl shares corners with 6 Pb. Through its 6 Br, Pb shares corners with 6 Tl. That count leaves out Cs.", "No lower state came from starting with parallel or opposed spins.", "Its electrons could fill whole bands, but these overlap the next by at least 1.04 eV.", "In our runs, under 1% of the halogen-rich crystals that began from a measured structure were metals without moments. So the real crystal may distort, split its valences or take moments, and have a gap, though HSE06 seldom opened one in such a metal's own structure."], "on_the_method": {"known_error": "On compounds with a large volume per atom in our tests, it missed measured formation enthalpies by 0.06 eV per atom and volumes by 1.7% on average. Its competing phases and elements may have used any of our builds. Put on one zero, their energies agreed within 0.13 meV per atom in nine of ten, but about one magnetic run in fifty ended in another state."}}, "run_times": {"relaxation_and_ground_state": ["The learned potential PET-MAD, first guess at the structure, which DFT may not use (20 atoms): 10 s on 4 vCPUs (Intel Xeon).", "r²SCAN+rVV10 single point, 9 runs: from 8 s (20 atoms, 24 k-points, light settings) to 33 s (40 atoms, 12 k-points, spin-polarised, light settings) on 16 vCPUs (Intel Xeon), summing to 3.0 min.", "r²SCAN+rVV10 relaxation, 2 runs (20 atoms): 42 s (60 k-points, 6 steps) and 54 s (120 k-points, 4 steps) on 16 vCPUs (Intel Xeon).", "r²SCAN+rVV10 single point with band energies (20 atoms, 75 k-points, bands at 124 k-points): 54 s on 16 vCPUs (Intel Xeon).", "r²SCAN+rVV10 single point with density of states (20 atoms, 24 k-points, 192-point k-mesh for the density of states): 19 s on 16 vCPUs (Intel Xeon).", "r²SCAN+rVV10+SOC single point with density of states (20 atoms, 24 k-points, 192-point k-mesh for the density of states): 74 s on 16 vCPUs (Intel Xeon).", "Together these used 1.9 vCPU-hours."]}}